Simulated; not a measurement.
{"title": "Cu dissolved in Rh", "series": ["Cu in elemental metals, on the host's site", "Guests in Rh, on the host's site"], "method": "Plane-wave PAW DFT in our DFT code, in a neutral periodic cell of the ideal crystal, of fixed size, at 0 K, with no zero-point energy or spin–orbit coupling. The learned potential PET-OMat-S 1.0 proposed starting structures, and gives none of the values. r²SCAN relaxed them with quicker settings: a 2×2×2 k-mesh, a smearing of 0.2 eV, coarser grids, larger cores for a host's late metals, and plane waves that fade out around 390 eV. r²SCAN's energies are single points at those structures, on a 6×6×6 mesh (interpolated from a coarser one) with that cutoff at 450 eV and a search for lower electronic and magnetic states, and are extrapolated from a smearing of 0.1 eV to none. PBEsol, RPBE and optB86b-vdW gave single points on the coarse mesh, with spin only where r²SCAN has moments and with those structures stretched to each one's own lattice, and take r²SCAN's correction for the mesh.", "definitions": "A solution energy is that of putting one guest atom in the crystal, and is positive where that costs energy. The guest comes from face-centred cubic Cu. A removed host atom joins the host. A relaxation volume is by how much the defect would swell a free crystal, from the cell's pressure. The strain energy is roughly what that swelling would take off the solution energy, and hasn't been taken off. A route's highest saddle includes the making of any vacancy, and so is its activation energy in equilibrium, along its easiest direction. Routes and sites that aren't listed aren't compared, and may be lower.", "known_errors": "These solution energies haven't been checked against measurements. In metals, solutes' activation energies by vacancies were on average 6% off the measured ones, and their differences 74%. That misses our mark for the differences. In tests, a final mesh 1.6 times as dense moved 9 solution energies by 0.03 eV on average (0.9% of their size, and 0.06 eV at most). Cells of twice the size moved 15 solution energies by 0.05 eV on average (1.4% of their size, and 0.19 eV at most). VASP in our DFT code's place moved 9 solution energies by 0.01 eV on average (0.3% of their size, and 0.03 eV at most).", "host": {"name": "Rh", "structure": "face-centred cubic", "space_group": "Fm-3m (225)", "r²SCAN lattice constants, Å": [3.801, 3.801, 3.801], "r²SCAN bulk modulus, GPa": 280, "supercell": "108 sites, at least 11.4 Å from their images"}, "sites": {"on the Rh site": {"solution energy, eV": {"r²SCAN": 0.33, "PBEsol": 0.4, "RPBE": 0.3, "optB86b-vdW": 0.36}, "agreement": "r²SCAN, PBEsol, RPBE and optB86b-vdW put it from 0.30 to 0.40 eV, a spread of 30% of r²SCAN's value.", "in r²SCAN": {"guest's nearest atoms' distances, Å": {"Rh": [2.68, 2.68, 2.68, 2.68, 2.68, 2.68, 2.68, 2.68, 2.68, 2.68, 2.68, 2.68]}, "guest's Bader charge, e": 0.23, "guest's Bader volume, Å³": 10.6, "guest's moment, μB": 0.0, "relaxation volume, Å³": -1.5, "those distances in the perfect crystal, Å": {"Rh": [2.69, 2.69, 2.69, 2.69, 2.69, 2.69, 2.69, 2.69, 2.69, 2.69, 2.69, 2.69]}, "guest's distance from the site, Å": 0.0, "largest move of a host atom, Å": 0.01, "strain energy of the fixed cell, eV": 0.0, "atoms around the guest (x y z from it, Å)": "Rh 1.90 0.00 1.90; Rh 0.00 1.90 1.90; Rh 0.00 -1.90 1.89; Rh 1.90 -1.90 0.00; Rh -1.90 0.00 1.89; Rh 1.90 1.90 0.00; Rh 1.89 0.00 -1.90; Rh -1.90 1.90 0.00; Rh -1.90 -1.90 0.00; Rh 0.00 1.90 -1.90; Rh 0.00 -1.90 -1.90; Rh -1.90 0.00 -1.90"}}}, "compared": {"each route's highest saddle over the guest on its lowest site, eV": {"by vacancies": {"r²SCAN": 3.46, "PBEsol": 3.95, "RPBE": 3.26, "optB86b-vdW": 3.67}}}, "run_times": ["r²SCAN relaxation of the perfect supercell, in our DFT code (108 atoms): 53 s on 16 vCPUs (AMD EPYC).", "r²SCAN single points at the full cutoff, on the fine mesh with a search for lower electronic states, and on the coarse mesh, in our DFT code, 2 runs (108 atoms): 690 to 1,222 s each on 16 vCPUs (AMD EPYC, Intel Xeon).", "single points in PBEsol, RPBE, optB86b-vdW, in our DFT code, 2 runs (108 atoms): 174 to 260 s each on 8 vCPUs (AMD EPYC).", "relaxations of a reference crystal or molecule in each functional, in our DFT code, 4 runs (1 atoms): 6 to 12 s each on 8 vCPUs (AMD EPYC).", "a search for single sites' forms with the learned potential PET-OMat-S 1.0, which only proposes structures (108 atoms): 39 s on 4 vCPUs (Intel Xeon).", "r²SCAN relaxations of one site, in our DFT code (108 atoms): 50 s on 8 vCPUs (AMD EPYC)."]}